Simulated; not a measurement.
{"formula": "RbCeCdS3", "space_group": "Cmcm", "property": "altermagnetism and spin splitting", "method": {"name": "r²SCAN+rVV10", "program": "dft", "known_error": "Its classing of a given order agreed with a second analysis for all 137 antiferromagnets in our tests, so it is as sure as the calculated order and structure."}, "notes": ["The remaining notes are on the crystal's structure and ground state.", "r²SCAN leaves the 4f electron of trivalent Ce at the Fermi level, which can make an insulator a metal. A partly filled 4f shell has several states in r²SCAN, and a calculation can end in one that is up to 0.1 eV per atom above the lowest.", "r²SCAN+rVV10 can choose the wrong magnetic order, or give one to a crystal that really has none."], "caution": "Some of these results are doubtful; see the notes after them.", "structure": {"cell": {"a": 4.253, "b": 14.464, "c": 11.062}, "sites": [["Rb", "4c", 0, 0.2578, 0.25], ["Ce", "4a", 0, 0, 0], ["Cd", "4c", 0, 0.539, 0.25], ["S", "4c", 0, 0.9367, 0.25], ["S", "8f", 0, 0.374, 0.5564]], "relaxed_in": "r²SCAN+rVV10", "starting_structure": "a calculated one from the Open Quantum Materials Database"}, "values": {"is_altermagnet": false, "largest_spin_moment_within_a_sphere_μB": 1.0, "best_other_order_less_best_altermagnet_meV_per_magnetic_atom": -0.3}, "ground_state": {"method": "r²SCAN+rVV10", "program": "dft", "energy_above_hull_meV_per_atom": 29, "magnetic_order": "antiferromagnetic"}, "notes_on_the_results": {"notes": ["In the calculated order, spins are opposed in all of the Ce–Ce pairs at 4.25 Å and in all at 5.53 Å. The real crystal's pattern can be another.", "It isn't an altermagnet, since a translation takes one spin's atoms to the other's, which makes the two spins' bands the same at every k-point. Of the orders that were searched, the best altermagnet lies within 0.5 meV per Ce of it, which is too close to rank. That compares the best order of each sort on the structure and k-points of the search's rougher runs, and so leaves out what each gains by relaxing.", "The remaining notes are on the crystal's structure and ground state.", "Beside the open 4f shell of trivalent Ce, the gap in r²SCAN+rVV10 usually opens at the 4f levels, and one of this size was typically a third of HSE06's in our tests."]}}